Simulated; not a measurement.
{"formula": "HoMnO3", "space_group": "P6_3cm", "property": "relaxed structure and ground state", "method": {"name": "PBE+D3", "program": "our DFT code", "in_general": "The crystal is relaxed with density functional theory in our DFT code, a plane-wave PAW code, using PBE+D3, with spin. That is PBE, a GGA functional, with the D3(BJ) correction for dispersion forces. DFT starts from a learned potential's guess (PET-MAD or PET-OMat) where that lies near the starting structure, and from the starting structure too where the guess goes far. A few collinear magnetic orders are tried wherever a moment survives, and the relaxation keeps the starting symmetry unless such an order lowers it. All this is at 0 K, for perfectly ordered crystals, without zero-point energy, spin–orbit coupling or a Hubbard U.", "caveats": ["Holding 4f in the core can leave false steps in formation energy against La and Lu, which keep it in the valence. We haven't measured them in PBE+D3. A frozen 4f shell overstates the lanthanides' contraction. In our r²SCAN tests against measured cells, insulators' volumes were typically 2% too large with Pr or Nd and 1 to 2% too small with Dy to Tm, against 0.5% too large with Y, La or Lu.", "Our PAW files hold the 4f electrons of Ho in the core, as those of a trivalent ion, so its 4f moments and levels are left out unless a method treats that shell by name."]}, "notes": ["Ho is calculated as trivalent, with its 4f electrons held in the core, so their moment and levels are left out. Its PAW file is pslibrary's, regenerated by Quantum ESPRESSO 7.5's atomic code with an added f projector that was set by agreement with VASP.", "Holding 4f in the core can leave false steps in formation energy against La and Lu, which keep it in the valence. We haven't measured them in PBE+D3. A frozen 4f shell overstates the lanthanides' contraction. In our r²SCAN tests against measured cells, insulators' volumes were typically 2% too large with Pr or Nd and 1 to 2% too small with Dy to Tm, against 0.5% too large with Y, La or Lu."], "values": {"volume_Å3_per_atom": 12.21, "density_g_per_cm3": 7.29, "formation_energy_eV_per_atom": -2.741, "band_gap_eV": 0.63, "least_direct_gap_eV": 0.64, "magnetic_order_without_4f_moments": "antiferromagnetic", "net_spin_moment_without_4f_moments_μB_per_formula_unit": 0.0, "largest_atomic_spin_moment_without_4f_moments_μB": 3.03}, "structure": {"cell": {"a": 6.076, "c": 11.456}, "sites": [["Ho", "2a", 0, 0, 0], ["Ho", "4b", "1/3", "2/3", 0.0483], ["Mn", "6c", 0.3339, 0, 0.2778], ["O", "2a", 0, 0, 0.3007], ["O", "4b", "1/3", "2/3", 0.2582], ["O", "6c", 0.304, 0, 0.1147], ["O", "6c", 0.3618, 0, 0.4406]], "relaxed_in": "PBE+D3", "starting_structure": "a measured one from the Crystallography Open Database", "before_relaxation": {"space_group": "P6_3cm", "cell": {"a": 6.141, "c": 11.412}, "sites": [["Ho", "2a", 0, 0, 0], ["Ho", "4b", "1/3", "2/3", 0.0425], ["Mn", "6c", 0.3224, 0, 0.2731], ["O", "2a", 0, 0, 0.2968], ["O", "4b", "1/3", "2/3", 0.2561], ["O", "6c", 0.3054, 0, 0.1131], ["O", "6c", 0.3567, 0, 0.4405]]}}, "measured": ["Measured at an unlisted temperature: a = 6.141 Å and c = 11.412 Å (Muñoz et al., Chemistry of Materials 13, 1497, 2001; COD 4002323). The relaxed volume is 1.7% smaller. In the measured cell, the relaxed fractional coordinates put every atom within 0.08 Å of its measured place."], "notes_on_the_results": {"notes": ["Relaxed HoMnO₃: space group P6_3cm, 30 atoms in the primitive cell, 12.21 Å³ per atom, 7.29 g/cm³", "Neighbours: Ho1 and Ho2 have 7 O at 2.25 to 2.40 Å. Mn has 5 O at 1.87 to 2.05 Å [MnO₅ trigonal bipyramid]. O1 and O2 have 3 Mn at 2.04 to 2.05 Å and 1 Ho at 2.28 to 2.40 Å. O3 and O4 have 1 Mn at 1.87 to 1.88 Å and 3 Ho at 2.25 to 2.30 Å. The shortest Ho–Mn distance is 3.25 Å, Mn–Mn 3.51 Å and Ho–Ho 3.51 Å.", "Formation energy: −2.741 eV per atom, from hcp Ho (space group P6_3/mmc), antiferromagnetic γ-Mn (space group I4/mmm, not its usual form) and O₂ molecules.", "Magnetism: undecided, since the lowest states are too close to rank with confidence. One has a net moment of 1.3 μB per formula unit, and the results here are for another, which is antiferromagnetic, with no net moment. Spins are opposed in 2/3 of the Mn–Mn pairs at 3.51 Å. The moments within atomic spheres, whose radii are about 0.4 of each atom's shortest bond and so grow with it, are Mn ±3.03 and ±2.92; O4 ±0.03 μB. Ho's 4f moment is left out, since its 4f electrons are held in the core.", "This is the lowest state found from 13 collinear starts. On the structure relaxed from parallel spins, rougher runs with fewer k-points give the states these energies in meV per Mn, by the share of Mn–Mn pairs that are opposed: this order (2/3 at 3.53 Å and 5/9 at 6.06 Å), −71; 2/3 at 3.53 Å and 4/9 at 6.06 Å, −71; 2/3 at 3.53 Å and 2/3 at 6.06 Å, −67; 4/9 at 3.53 Å and 2/9 at 6.06 Å, −44; parallel, 0. With each relaxed and with the full k-points, this state lies 77 meV per Mn below parallel spins. The list leaves out further states, from −44 up. In the list, the state at 0 is a metal.", "Band gap (PBE+D3): 0.63 eV, indirect, from a point near k = (0.33, 0, 0.5) to Γ. The least direct gap is 0.64 eV, at Γ. Here k is in the reciprocal axes of the conventional cell."]}, "run_times": {"this_calculation": ["The learned potential PET-OMat, first guess at the structure, which DFT may not use (30 atoms): 8 s on 4 vCPUs (AMD EPYC).", "Our DFT code, PBE+D3 single point, 5 runs (30 atoms, spin-polarised): from 27 s (75 k-points, light settings) to 41 s (100 k-points, light settings) on 4 vCPUs (AMD EPYC), summing to 2.8 min.", "Our DFT code, PBE+D3 single point, 16 runs (spin-polarised): from 17 s (30 atoms, 75 k-points, light settings) to 2.4 min (30 atoms, 144 k-points) on 16 vCPUs, summing to 14 min.", "Our DFT code, PBE+D3 relaxation, 4 runs (spin-polarised): from 67 s (30 atoms, 144 k-points, 5 steps) to 6.6 min (60 atoms, 24 k-points, 9 steps) on 16 vCPUs, summing to 14 min.", "Our DFT code, PBE+D3 single point with band energies, 2 runs (30 atoms, 144 k-points, spin-polarised): 2.1 min (bands at 37 k-points) and 3.3 min (bands at 210 k-points) on 16 vCPUs (AMD EPYC).", "s-dftd3, D3 dispersion energies at several volumes (30 atoms): 2 s on 4 vCPUs (AMD EPYC).", "Together these used 9.1 vCPU-hours."]}}